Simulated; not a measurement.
{"formula": "CdAl2Se4", "space_group": "I-4", "property": "infrared spectrum", "method": {"name": "r²SCAN+rVV10, from the harmonic vibrations at Γ and the Born charges, with the response to a field in r²SCAN", "program": "dft", "known_error": "In our tests of r²SCAN on 200 measured infrared and Raman lines of 41 crystals, half of the frequencies were within 1.6% and nine in ten within 7%, soft ones worst, but no intensity was compared with a measurement."}, "notes": ["By symmetry, the optical modes are 3A, seen in Raman spectra alone; and 5B + 5E, seen in both Raman and infrared spectra.", "Only a few kinds of bond are examined in naming a mode's motion, so it may also stretch others.", "The lines are at their harmonic, transverse frequencies. Stability away from Γ wasn't calculated. Intensities are areas, averaged over directions and for a mole of the formula as it's written. A relative one has the largest as 100, and is null where symmetry forbids the line. Brackets give the direction of the field that is absorbed. Only the main shares of the kinetic energy are given.", "The remaining notes are on the crystal's structure and ground state.", "The gap in r²SCAN+rVV10 is typically 20 to 30% too narrow, by our tests."], "caution": "Some of these results are doubtful; see the notes after them.", "structure": {"cell": {"a": 5.774, "c": 10.72}, "sites": [["Cd", "2a", 0, 0, 0], ["Al", "2b", 0, 0, 0.5], ["Al", "2c", 0, 0.5, 0.25], ["Se", "8g", 0.2343, 0.228, 0.3623]], "relaxed_in": "r²SCAN+rVV10", "starting_structure": "a measured one from the Crystallography Open Database"}, "values": {"infrared_active_lines": 10, "strongest_line_cm-1": 337, "its_intensity_km_per_mol": 614, "total_intensity_km_per_mol": 2036, "highest_polar_longitudinal_frequency_cm-1": 400, "lines": [{"frequency_cm-1": 67, "symmetry": "E (⊥ c)", "relative_intensity": 4, "raman_active": true, "kinetic_energy": "Se 58%, Cd 37%"}, {"frequency_cm-1": 80, "symmetry": "B (∥ c)", "relative_intensity": 0, "raman_active": true, "kinetic_energy": "Cd 54%, Se 35%"}, {"frequency_cm-1": 123, "symmetry": "E (⊥ c)", "relative_intensity": 1, "raman_active": true, "kinetic_energy": "Se 76%, Al 18%"}, {"frequency_cm-1": 131, "symmetry": "B (∥ c)", "relative_intensity": 3, "raman_active": true, "kinetic_energy": "Se 87%"}, {"frequency_cm-1": 136, "symmetry": "A", "relative_intensity": null, "raman_active": true, "kinetic_energy": "Se 100%"}, {"frequency_cm-1": 177, "symmetry": "E (⊥ c)", "relative_intensity": 23, "raman_active": true, "kinetic_energy": "Se 65%, Cd 33%"}, {"frequency_cm-1": 183, "symmetry": "A", "relative_intensity": null, "raman_active": true, "kinetic_energy": "Se 100%"}, {"frequency_cm-1": 196, "symmetry": "B (∥ c)", "relative_intensity": 13, "raman_active": true, "kinetic_energy": "Se 76%, Cd 22%"}, {"frequency_cm-1": 213, "symmetry": "A", "relative_intensity": null, "raman_active": true, "kinetic_energy": "Se 100%"}, {"frequency_cm-1": 313, "symmetry": "B (∥ c)", "relative_intensity": 78, "raman_active": true, "kinetic_energy": "Al 76%, Se 24%", "motion": "stretches Al–Se"}, {"frequency_cm-1": 337, "symmetry": "E (⊥ c)", "relative_intensity": 100, "raman_active": true, "kinetic_energy": "Al 78%, Se 22%", "motion": "stretches Al–Se"}, {"frequency_cm-1": 372, "symmetry": "E (⊥ c)", "relative_intensity": 89, "raman_active": true, "kinetic_energy": "Al 86%", "motion": "stretches Al–Se"}, {"frequency_cm-1": 379, "symmetry": "B (∥ c)", "relative_intensity": 19, "raman_active": true, "kinetic_energy": "Al 87%", "motion": "stretches Al–Se"}]}, "ground_state": {"method": "r²SCAN+rVV10", "program": "dft", "energy_above_hull_meV_per_atom": 0, "magnetic_order": "none"}, "notes_on_the_results": {"notes": ["The second strongest line, at 372 cm⁻¹, is 89% as strong as the strongest, so a small error could make them change places.", "The Born charges, as means over directions and each element's atoms, are 2.21 for Cd, 2.50 for Al and −1.80 for Se. A line's dipole needn't follow from the mean Born charges, since their principal values run from −2.41 to −0.99 for Se.", "The remaining notes are on the crystal's structure and ground state.", "Learned potentials relaxed some other structures of this formula and put them higher, and DFT didn't calculate them, so one may still be lower."]}, "run_times": {"this_property": ["r²SCAN+rVV10 finite-difference Γ-point phonons with their ground state (7 atoms, 5×5×5 k-mesh): 41 s on 16 vCPUs (AMD EPYC).", "r²SCAN DFPT permittivity and Born charges with their ground state (7 atoms, 5×5×5 k-mesh, further k-points of its own for the field's response): 24 s on 16 vCPUs (AMD EPYC).", "Together these used 17 vCPU-minutes."]}}